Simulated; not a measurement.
{"formula": "BaGa2Ge2O8", "space_group": "P2_1/c", "property": "relaxed structure and ground state", "method": {"name": "revPBE", "program": "dft", "in_general": "The crystal is relaxed with density functional theory in a plane-wave PAW code, using revPBE, a GGA functional, with spin. DFT starts from a learned potential's guess (PET-MAD or PET-OMat) where that lies near the starting structure, and from the starting structure too where the guess goes far. A few collinear magnetic orders are tried wherever a moment survives, and the relaxation keeps the starting symmetry unless such an order lowers it. All this is at 0 K, for perfectly ordered crystals, without zero-point energy, spin–orbit coupling, a Hubbard U or long-range dispersion forces."}, "values": {"volume_Å3_per_atom": 16.82, "density_g_per_cm3": 4.18, "formation_energy_eV_per_atom": -1.892, "band_gap_eV": 3.31, "least_direct_gap_eV": 3.31, "magnetic_order": "none"}, "structure": {"cell": {"a": 8.951, "b": 10.16, "c": 9.62, "beta": 90.37}, "sites": [["Ba", "4e", 0.2497, 0.0847, 0.1068], ["Ga", "4e", 0.0707, 0.6916, 0.0639], ["Ga", "4e", 0.4325, 0.0823, 0.7239], ["Ge", "4e", 0.0628, 0.0858, 0.7315], ["Ge", "4e", 0.4388, 0.6964, 0.0674], ["O", "4e", 0.0088, 0.0737, 0.3057], ["O", "4e", 0.058, 0.6346, 0.6297], ["O", "4e", 0.0621, 0.1956, 0.5884], ["O", "4e", 0.2446, 0.0882, 0.81], ["O", "4e", 0.2609, 0.6456, 0.009], ["O", "4e", 0.4311, 0.1958, 0.573], ["O", "4e", 0.4416, 0.6374, 0.629], ["O", "4e", 0.4901, 0.0861, 0.3025]], "relaxed_in": "revPBE", "starting_structure": "a measured one from the Crystallography Open Database", "before_relaxation": {"space_group": "P2_1/c", "cell": {"a": 8.77, "b": 9.903, "c": 9.349, "beta": 90.36}, "sites": [["Ba", "4e", 0.2498, 0.0882, 0.1088], ["Ga", "4e", 0.07, 0.6933, 0.0609], ["Ga", "4e", 0.433, 0.0795, 0.7306], ["Ge", "4e", 0.0633, 0.0821, 0.7352], ["Ge", "4e", 0.4376, 0.6963, 0.0633], ["O", "4e", 0.0068, 0.0789, 0.3026], ["O", "4e", 0.058, 0.6343, 0.6239], ["O", "4e", 0.0625, 0.1928, 0.589], ["O", "4e", 0.2442, 0.0867, 0.8146], ["O", "4e", 0.2581, 0.6471, 0.0056], ["O", "4e", 0.4311, 0.1907, 0.5769], ["O", "4e", 0.442, 0.6352, 0.6218], ["O", "4e", 0.4938, 0.0883, 0.301]]}}, "measured": ["Measured at an unlisted temperature: a = 8.770 Å, b = 9.903 Å, c = 9.349 Å and β = 90.36° (Calleri and Gazzoni, Acta Crystallographica B 32, 1196, 1976; COD 2106905). The relaxed volume is 7.8% larger. In the measured cell, the relaxed fractional coordinates put every atom within 0.08 Å of its measured place."], "notes_on_the_results": {"notes": ["Relaxed BaGa₂Ge₂O₈: space group P2_1/c, 52 atoms in the primitive cell, 16.82 Å³ per atom, 4.18 g/cm³", "Neighbours: Ba has 7 O at 2.78 to 2.89 Å [2 more O at 3.60 to 3.63 Å]. Ga1 and Ga2 have 4 O at 1.85 to 1.89 Å [GaO₄ tetrahedron, angles 99 to 118°]. Ge1 and Ge2 have 4 O at 1.76 to 1.79 Å [GeO₄ tetrahedron, angles 101 to 115°]. O1, O2, O3, O4, O6, O7 and O8 have 1 Ge at 1.77 to 1.79 Å, 1 Ga at 1.85 to 1.89 Å (Ge–O–Ga 122 to 129°) and 1 Ba at 2.78 to 2.89 Å. O5 has 1 Ge at 1.76 Å and 1 Ga at 1.85 Å (Ge–O–Ga 132°). The shortest Ga–Ge distance is 3.21 Å, Ba–Ge 3.65 Å and Ba–Ga 3.68 Å.", "Formation energy: −1.892 eV per atom, from bcc Ba (space group Im-3m), α-Ga (space group Cmce), Ge (space group Fd-3m) and O₂ molecules.", "Magnetism: no moments survive from a start with parallel spins.", "Band gap (revPBE): 3.31 eV, direct, at Γ. The valence bands are as high at the zone-boundary point k = (0.5, 0.5, 0), to within 0.01 eV. Here k is in the reciprocal axes of the conventional cell."]}, "run_times": {"this_calculation": ["The learned potential PET-MAD, first guess at the structure, which DFT may not use (52 atoms): 20 s on 4 vCPUs (AMD EPYC).", "revPBE single point, 2 runs (52 atoms): 46 s (16 k-points, spin-polarised) and 50 s (54 k-points) on 16 vCPUs (Intel Xeon).", "revPBE relaxation (52 atoms, 16 k-points, 6 steps): 21 s on 16 vCPUs (AMD EPYC).", "revPBE single point with band energies, 3 runs (52 atoms, 16 k-points): from 16 s (bands at 10 k-points) to 81 s (bands at 59 k-points) on 16 vCPUs, summing to 1.9 min.", "Together these used 63 vCPU-minutes."]}}